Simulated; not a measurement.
{"formula": "AgBi3O2(PO4)2", "space_group": "P1", "property": "point defect", "of": {"defect": "O vacancy", "site": ["O", "1a", 0.8249, 0.3502, 0.0138]}, "method": {"name": "r²SCAN supercell at one k-point, searched from several starting structures in PBEsol, corrected for its size, and set against HSE06's band edges", "program": "VASP 6.6.1, with our DFT code for the band edges and the permittivity, and pydefect 0.10.1 for the correction", "known_error": "Seven anion vacancies' levels were 0.6 eV from measured ones on average; formation energies were 0.5 eV off for Schottky and Frenkel pairs, nearly all in halides, and a like calculation of neutral oxygen vacancies was 0.8 eV off."}, "notes": ["Only the nearest neighbours are listed, so longer bonds may be left out. In such a compound of Bi, HSE06's gap may be too wide as well as too narrow, and the levels' depths err with it. The edges' error also passes into the formation energies of charged states, and of those with a shallow or localised carrier.", "The remaining notes are on the crystal's structure and ground state.", "r²SCAN puts Cu's and Ag's filled d levels too high, so such a compound's gap is typically 0.8 to 1.5 eV too narrow, and can close.", "With spin–orbit coupling a gap in r²SCAN is usually too narrow, so it needn't be nearer the real one than the gap without."], "caution": "Some of these results are doubtful; see the notes after them.", "values": {"host_band_gap_eV": 3.72, "stable_charges": [2, 0], "further_charges_may_be_stable": true, "transition_levels": [{"charges": "+2/0", "above_valence_band_eV": 1.87, "below_conduction_band_eV": 1.85}], "formation_energy_with_fermi_level_at_valence_band_top_eV": {"+2": -0.91, "+1": 1.18, "0": 2.83}, "formation_energy_with_fermi_level_in_mid_gap_eV": 2.82, "growth_for_these_energies": {"chemical_potentials_from_elements_at_0_K_eV": {"O": -0.52}, "in_equilibrium_with": ["elemental Ag", "solid AgBi₆O₄(PO₄)₄ (structure by analogy)", "solid Bi₃O₃(PO₄) (structure by analogy)", "solid BiPO₄ from the Materials Project"]}, "capture_of_a_carrier": {"charge_before": 1, "captures": "electron", "zero_phonon_line_eV": 2.07, "relaxation_energy_eV": 0.93, "mean_phonon_energy_meV": 40, "huang_rhys_factor": 23.4, "classical_barrier_to_nonradiative_capture_eV": 0.34, "emission_peak_if_radiative_eV": 1.13, "emission_width_at_300_K_eV": 0.56}}, "structure": {"cell": {"a": 5.673, "b": 6.636, "c": 6.885, "alpha": 105.64, "beta": 109.56, "gamma": 99.34}, "sites": [["Ag", "1a", 0, 0, 0], ["Bi", "1a", 0.18, 0.5857, 0.072], ["Bi", "1a", 0.4304, 0.1922, 0.7336], ["Bi", "1a", 0.7499, 0.4104, 0.327], ["P", "1a", 0.3911, 0.6506, 0.6555], ["P", "1a", 0.8098, 0.9665, 0.4295], ["O", "1a", 0.2112, 0.6411, 0.4251], ["O", "1a", 0.2132, 0.5123, 0.7303], ["O", "1a", 0.3527, 0.3189, 0.064], ["O", "1a", 0.5036, 0.8876, 0.8157], ["O", "1a", 0.5965, 0.0818, 0.4408], ["O", "1a", 0.6054, 0.5406, 0.6436], ["O", "1a", 0.6696, 0.7254, 0.2754], ["O", "1a", 0.8249, 0.3502, 0.0138], ["O", "1a", 0.9751, 0.0839, 0.3334], ["O", "1a", 0.9912, 0.9746, 0.6555]], "relaxed_in": "r²SCAN", "starting_structure": "a guess, made by putting other elements into another crystal's structure, and relaxing or resizing it with learned potentials"}, "ground_state": {"method": "r²SCAN", "program": "our DFT code", "energy_above_hull_meV_per_atom": 5, "magnetic_order": "none"}, "notes_on_the_results": {"notes": ["Charges from +2 to 0 were calculated, in a supercell of 80 atoms whose images lie 10.8 Å apart. There, at one mean-value k-point, away from Γ, VASP relaxed ten defect structures with PBEsol, and then, with r²SCAN, the best at each charge that the defect held. A relaxation stops, often at its first step in the second functional, once it is predicted to gain under 4 meV more in the first or 8 meV in the second, and that gain is counted. One that runs out of steps may have up to 50 meV left. The size correction (after Kumagai and Oba) uses a static permittivity of 17 to 32 by axis. Of three sites it is on the one that is lowest at a charge of +2, by 2.15 and 2.29 eV in PBEsol. Its other charges were started only there, and on another site its levels may differ. Of the ten sites that O has, only three were calculated.", "Aligned by the mean electrostatic potential, HSE06's valence-band top lies 0.85 eV below r²SCAN's, and its conduction-band bottom 0.29 eV above r²SCAN's, whose gap is 2.58 eV with the supercell's settings. These values leave out spin–orbit coupling, which narrows the ground state's gap by 0.46 eV. Unless it is said below, a deep level stays put while those edges move, so its depth changes by that edge's shift.", "The level (+2/0) takes more than one electron at once (negative U), and there the charge +1 lies 0.22 eV higher.", "At a charge of +2, its 3 nearest Bi (at first 2.18 to 2.28 Å away) move about 0.35 Å outwards. At a charge of 0, one Ag atom nearby moves 1.3 Å towards the site, and then has 4 O at 2.42 to 2.51 Å and 3 Bi at 2.77 to 2.95 Å.", "By these energies the crystal can't form from O₂ at 1000 K and 1 bar (−1.10 eV for O), so, of the growths that its competing phases allow, the one that needs the least of that gas is taken, whether or not it is the best. These energies put the crystal 5 meV per atom above its competing phases of other formulas, which is within the functional's error, so it is taken as level with them, which narrows the chemical potentials' range or fixes them.", "At a charge of +1 the defect can capture an electron from the conduction-band bottom, which frees 2.07 eV. The atoms then move, by 4.6 amu^½ Å in mass-weighted distance, and give 0.93 eV to phonons, so the emission peaks at 1.13 eV. Of that relaxation, 0.33 eV is the correction for the cell's size, mostly for the ions' polarisation beyond it. The motion and its forces are only those within the cell. By the forces that set off that motion, the phonons' mean energy is 40 meV, and so the Huang–Rhys factor is 23. That makes the band 0.45 eV wide at half its height in the cold, and 0.56 eV at 300 K. The two states' parabolas cross 0.34 eV up, which is the classical barrier to capture without light. Any error in HSE06's gap passes into these energies. This capture is at the level (+1/0), 1.65 eV above the valence-band top and 2.07 eV below the conduction-band bottom. That isn't among the levels above, since the state at a charge of +1 misses being stable by 0.22 eV where it comes nearest. In that state, with one unpaired electron and 50% of the atoms' spin on one Bi and one Ag, one Ag atom nearby moves 1.0 Å towards the site, and then has 4 O at 2.32 to 2.42 Å. Stiff modes rule the phonons' mean energy, so the Huang–Rhys factor is a lower bound. The electron is taken from its band's edge, though by this method it first traps itself in this crystal, by 0.75 eV, which would lower the zero-phonon line by as much. In our tests in GaN, this method's emission peaks were 0.15 to 0.9 eV too low.", "No run was made at a negative charge, since the search stops where PBEsol shows no level of the defect's own for more electrons, so such a state isn't ruled out.", "With the Fermi level less than 0.45 eV above the valence-band top its energy is below zero, so it would form until it had pushed the Fermi level back."]}, "run_times": {"this_property": ["Our DFT code, r²SCAN single point (16 atoms, 48 k-points): 19 s on 4 vCPUs (AMD EPYC).", "Our DFT code, HSE06 single point with band energies (16 atoms, 48 k-points, bands at 3 k-points): 3.0 min on 16 vCPUs (AMD EPYC).", "Our DFT code, r²SCAN single point with band energies (16 atoms, 100 k-points, bands at 4 k-points): 12 s on 16 vCPUs (AMD EPYC).", "Our DFT code, r²SCAN DFPT Γ-point phonons, permittivity and Born charges with their ground state (16 atoms, 80 k-points, further k-points of its own for the field's response): 92 s on 16 vCPUs (AMD EPYC).", "pydefect, finite-size charge corrections, 10 runs: 2 to 4 s each on 4 vCPUs (AMD EPYC), summing to 30 s.", "Its runs, timed or not, include those on the perfect crystal, and any on an element, but not those behind its hull of competing phases."]}}